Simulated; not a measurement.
{"material": "amorphous B₄₂C₄₁Si₁₀H₇ at 2.721 g/cm³", "nominal_atomic_percent": {"B": 42.0, "C": 41.0, "H": 7.0, "Si": 10.0}, "how_its_cells_were_made": "Learned potentials (NEPs) cooled 6 melts of about 104 atoms (starting temperature 3600 to 4000 K) at 8.1 to 32 K/ps, at the stated density. Of several coolings of each, the amorphous one of lowest energy was annealed by the learned potential PET-MAD. The amorphous ones were 6 from the NEP fitted to PBEsol. VASP, in r²SCAN+rVV10 without spin, then relaxed each glass's atoms at 0 K. Springs hindered gas molecules from forming while it was hot. The density is an input. So fast a quench leaves far more dangling bonds than a real film has, and the composition may really crystallise or unmix.", "cells": 6, "density": {"method": "It's an input.", "g_per_cm3": 2.72}, "pressure": {"method": "The static pressure at that density, in r²SCAN+rVV10 by our DFT code.", "known_error": "It was within 1.5 GPa of VASP's in 19 films. It depends on the quench, and isn't a prediction of a deposited film's stress.", "caution": "Some of these results are doubtful; see the notes after them.", "gpa": 12.4, "notes_on_the_results": {"caution": ["At this density the quenched network is strongly compressed, so the values below aren't those of a film that is free of stress."]}}, "thermal_conductivity": {"method": "Calculated by the harmonic theory of Allen and Feldman, in r²SCAN+rVV10 without spin, by our plane-wave PAW DFT code. That relaxed each cell's atoms again at its volume, to 0.003 eV/Å, and found its force constants by perturbation theory, at 500 eV and the k-point (¼, ¼, ¼). They were interpolated to 4×4×4 wavevectors, with the long-ranged forces of the Born charges. Those forces are left out in cell 5, where the filled and empty levels at that k-point, which may be a defect's, lie within 0.5 eV, and the levels there are smeared by 0.05 eV. A mode's diffusivity sums its couplings to the others by the heat flux, and we gave that sum's delta function a Gaussian's standard deviation of 2.3 to 2.4 meV, which is four spacings of the lower half of the modes. The modes have Bose–Einstein statistics, and the structure is frozen at every temperature. Anharmonicity, the long free paths of sound waves, any electrons' heat and a film's interfaces are left out.", "known_error": "It failed its check, and can read far too low. For 17 films of silicon nitride, silicon and carbon at room temperature, it gave a median 0.7 of the measured value, and 0.4 to 1.0 for eight in ten. It told them apart no better than one constant does. Hydrogenated silicon came out at a third of the measured value, and a bulk diamond-like carbon at under a tenth. Three carbon films read 0.8 to 1.5 at room temperature, and 0.4 to 0.9 at 100 K.", "numerical_tests": "In tests on ten networks' cells, more k-points moved the value at 300 K by 1% or less, and the Born charges' forces by up to 3%. Twice the atoms raised silicon's by 11%. VASP's force constants, with our own sum, agreed within about 1% in one cell.", "cautions": ["Some of these results are doubtful; see the notes after them."], "at_300_k_w_per_m_k": 1.65, "its_standard_error_over_the_cells": 0.03, "by_cell_at_300_k_w_per_m_k": {"1": 1.63, "2": 1.59, "3": 1.66, "4": 1.77, "5": 1.71, "6": 1.54}, "thermal_diffusivity_at_300_k_mm2_per_s": 0.689, "by_temperature_w_per_m_k": {"100 K": 0.471, "150 K": 0.839, "200 K": 1.17, "250 K": 1.44, "300 K": 1.65, "400 K": 1.95, "500 K": 2.13, "600 K": 2.25}, "notes_on_the_results": {"cautions": ["In cells 1, 4 and 5, halving or doubling the Gaussian changes the value at 300 K by 10 to 11%.", "In every cell, halving or doubling the Gaussian changes the value at 100 K by 25 to 32%."]}}, "minimum_thermal_conductivity": {"method": "Cahill and Pohl's formula, for comparison, with the speeds of sound from Voigt's averages of VASP's r²SCAN+rVV10 elastic constants. For those a learned potential proposed how the ions follow a strain.", "known_error": "For 17 films, the value at 300 K was a median 0.75 of the measured one, and 0.55 to 1.5 for eight in ten. It told them apart no better than one constant does.", "longitudinal_and_transverse_speeds_km_per_s": [12.5, 7.15], "at_300_k_w_per_m_k": 1.9, "at_high_temperature_w_per_m_k": 3.9}, "thermodynamics": {"method": "Our harmonic sums over the same r²SCAN+rVV10 modes of our DFT code, at constant volume.", "known_error": "They weren't checked against measurements. They leave out anharmonicity, expansion, the glass transition and the configurational entropy.", "heat_capacity_j_per_g_k": {"100 K": 0.138, "150 K": 0.316, "200 K": 0.512, "250 K": 0.704, "300 K": 0.88, "400 K": 1.17, "500 K": 1.37, "600 K": 1.52}, "vibrational_entropy_at_300_k_j_per_k_and_mole_of_atoms": 6.62, "zero_point_energy_mev_per_atom": 144.0}, "vibrations": {"method": "Our sums over the same harmonic r²SCAN+rVV10 modes and Allen–Feldman diffusivities of our DFT code, with the cells pooled. A participation ratio is 1 where all atoms share a mode's energy equally.", "known_error": "They weren't checked against measurements. In four cells of various glasses, VASP's wavenumbers agreed within about 5 cm⁻¹ (root mean square). So small a cell describes the lowest band poorly, and overstates a localised mode's participation ratio.", "columns": ["per cent of the modes", "their mean diffusivity in mm²/s", "per cent of the conductivity at 300 K", "their mean participation ratio at Γ", "per cent of the infrared intensity at Γ, by the Born charges of cells 1, 2, 3, 4 and 6"], "by_wavenumber_per_cm": {"0 to 200": [2.8, 2.147, 19.5, 0.3, 1.0], "200 to 400": [15.5, 0.847, 36.8, 0.4, 3.6], "400 to 600": [19.9, 0.641, 27.1, 0.45, 7.4], "600 to 800": [18.2, 0.433, 11.5, 0.42, 12.7], "800 to 1000": [17.7, 0.241, 3.7, 0.32, 22.6], "1000 to 1200": [15.9, 0.155, 1.2, 0.25, 31.6], "1200 to 1400": [6.9, 0.085, 0.2, 0.12, 17.3], "1400 to 1600": [0.5, 0.005, 0.0, 0.02, 1.1], "1600 to 1800": [0.3, 0.003, 0.0, 0.01, 0.9], "2000 to 2200": [0.3, 0.0, 0.0, 0.01, 0.2], "2200 to 2400": [0.2, 0.0, 0.0, 0.01, 0.0], "2400 to 2600": [0.2, 0.001, 0.0, 0.01, 0.6], "2600 to 2800": [0.1, 0.0, 0.0, 0.01, 0.0], "2800 to 3000": [0.5, 0.0, 0.0, 0.01, 0.4], "3000 to 3200": [0.9, 0.0, 0.0, 0.01, 0.4], "3200 to 3400": [0.1, 0.0, 0.0, 0.01, 0.1]}}, "dielectric_response": {"method": "Perturbation theory in r²SCAN+rVV10 by our DFT code, on a shifted 2×2×2 mesh, with the ions' part from the harmonic modes at Γ. One soft mode can dominate that part in a cell, so these are medians over cells 1, 2, 3, 4 and 6.", "known_error": "These weren't checked against measurements, and defect levels in a quenched cell's gap can inflate them. In 16 cells the electronic constant was a median 7% above that of a method in VASP, and the static one 11%.", "electronic_dielectric_constant": 9.18, "static_dielectric_constant": 14.2, "mean_born_charges_e": {"B": 1.49, "C": -2.23, "H": -0.07, "Si": 2.93}}, "run_times": ["r²SCAN+rVV10 relaxation, perturbation theory with a field and Allen–Feldman sums in our DFT code, 5 runs (102 to 107 atoms): 339 to 458 s each on 16 vCPUs (AMD EPYC).", "r²SCAN+rVV10 relaxation, perturbation theory and Allen–Feldman sums in our DFT code (102 atoms): 285 s on 16 vCPUs (AMD EPYC)."]}